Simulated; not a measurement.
{"formula": "AuCN", "space_group": "P6mm", "property": "electronic permittivity and Born charges", "method": {"name": "HSE06 perturbation theory, with the ions held, on the structure from r²SCAN+rVV10", "program": "dft", "known_error": "In our tests of HSE06 on 19 crystals without moments, the electronic permittivity was typically 2% from the measured one, and at worst 35% too low."}, "notes": ["The indices and the reflectance, at normal incidence, hold well below the gap and above the vibrations, and the polarisability is by Clausius and Mossotti's relation. A single permittivity is a mean over directions, and the single index and the reflectance follow from the mean electronic permittivity. The principal indices are listed lowest first, and the birefringence is their spread.", "Tensors have x along a and y in the plane of a and b, and a Born tensor is that of the atom at its site's listed position, with a row for each direction of the field.", "The structure's stability wasn't tested in HSE06.", "The values leave out spin–orbit coupling.", "The remaining notes are on the crystal's structure and ground state.", "With spin–orbit coupling a gap in r²SCAN+rVV10 is usually too narrow, so it needn't be nearer the real one than the gap without."], "caution": "Some of these results are doubtful; see the notes after them.", "structure": {"cell": {"a": 3.325, "c": 5.073}, "sites": [["Au", "1a", 0, 0, 0], ["C", "1a", 0, 0, 0.3804], ["N", "1a", 0, 0, 0.6082]], "relaxed_in": "r²SCAN+rVV10", "starting_structure": "a calculated one from the Materials Project"}, "values": {"electronic_permittivity": 5.6, "refractive_index": 2.37, "principal_refractive_indices": [2.359, 2.359, 2.378], "birefringence": 0.019, "reflectance_below_the_gap": 0.165, "electronic_polarisability_Å3_per_formula_unit": 7.02, "electronic_permittivity_tensor": [[5.57, 0, 0], [0, 5.57, 0], [0, 0, 5.66]], "born_charges_e": [{"site": "Au", "mean": 0.68, "tensor": [[0.94, 0, 0], [0, 0.94, 0], [0, 0, 0.17]]}, {"site": "C", "mean": 0.24, "tensor": [[-0.44, 0, 0], [0, -0.44, 0], [0, 0, 1.61]]}, {"site": "N", "mean": -0.92, "tensor": [[-0.49, 0, 0], [0, -0.49, 0], [0, 0, -1.78]]}]}, "ground_state": {"method": "r²SCAN+rVV10", "program": "dft", "energy_above_hull_meV_per_atom": 396, "magnetic_order": "none"}, "notes_on_the_results": {"notes": ["Where the gap without exact exchange is narrow or closed, as it is here, HSE06's electronic permittivity can be far off.", "The remaining notes are on the crystal's structure and ground state.", "At its size, the gap in r²SCAN+rVV10 is typically 20 to 40% too narrow, by our tests, and can be under half the real one."]}, "run_times": {"this_property": ["HSE06 single point (3 atoms, 245 k-points): 7 s on 16 vCPUs (AMD EPYC).", "HSE06 DFPT permittivity and Born charges with their ground state (3 atoms, 245 k-points, 1,152-point k-mesh for the field's response in a reduced basis, 2,560-point k-mesh for the sum of the electric susceptibility, 48-point k-mesh for the exact exchange in that response): 2.3 min on 16 vCPUs (AMD EPYC).", "Together these used 38 vCPU-minutes."]}}